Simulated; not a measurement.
{"formula": "C8H24MnN2Se10Sn4", "space_group": "I-4", "property": "band gap and magnetic moments under pressure", "method": {"name": "r²SCAN+rVV10, from cells of slightly less and more volume with the shape and atoms relaxed, at 0 K", "program": "dft", "known_error": "In our tests of r²SCAN on nine mostly stiff crystals without moments, the gap's dE/d ln V was on average 1.0 eV from the measured one and its dE/dP 7 meV per GPa, though a soft crystal's error per GPa can be many times that, and those tests say nothing of a magnet's slopes."}, "notes": ["The slopes leave out spin–orbit coupling, which can change them.", "The remaining notes are on the crystal's structure and ground state.", "Without a U, the gap in r²SCAN+rVV10 of a compound with moments on an open d shell can be several times too narrow.", "r²SCAN+rVV10 can choose the wrong magnetic order, or give one to a crystal that really has none."], "caution": "Some of these results are doubtful; see the notes after them.", "values": {"gap_slope_with_pressure_meV_per_GPa": -67.0, "gap_slope_with_log_volume_eV": 0.98, "least_direct_gap_slope_with_log_volume_eV": 0.98, "log_moment_slope_with_log_volume": 0.01, "hydrostatic_bulk_modulus_GPa": 14.6}, "structure": {"cell": {"a": 9.835, "c": 15.335}, "sites": [["N", "2a", 0, 0, 0], ["N", "2c", 0, 0.5, 0.25], ["H", "8g", 0.0284, 0.149, 0.0961], ["H", "8g", 0.0512, 0.3611, 0.1517], ["H", "8g", 0.0699, 0.1353, 0.9028], ["H", "8g", 0.0585, 0.7046, 0.2355], ["H", "8g", 0.0908, 0.3751, 0.3453], ["H", "8g", 0.095, 0.8087, 0.0143], ["Mn", "2b", 0, 0, 0.5], ["Sn", "8g", 0.0829, 0.3117, 0.6567], ["C", "8g", 0.0361, 0.6182, 0.1934], ["C", "8g", 0.0549, 0.8887, 0.0562], ["Se", "4f", 0, 0.5, 0.5548], ["Se", "8g", 0.1101, 0.7832, 0.7485], ["Se", "8g", 0.1293, 0.8069, 0.4292]], "relaxed_in": "r²SCAN+rVV10", "starting_structure": "a calculated one from the Materials Project"}, "ground_state": {"method": "r²SCAN+rVV10", "program": "dft", "energy_above_hull_meV_per_atom": 66, "band_gap_eV": 1.34, "band_gap_with_spin_orbit_eV": 1.34, "magnetic_order": "antiferromagnetic"}, "notes_on_the_results": {"notes": ["With 2% less and more volume (steps of 0.02 in ln V), and the shape and atoms relaxed, in the same magnetic order, the pressure changes by +0.31 and −0.27 GPa, which is a bulk modulus of 14.6 GPa. Each 1% of volume changes a by 0.32% and c by 0.35%.", "The r²SCAN+rVV10 gap changes by −19 meV when squeezed and by +20 meV when stretched, so dE/d ln V is 0.98 eV and dE/dP is −67.0 meV per GPa.", "The gap stays direct, so the least direct gap has nearly the same slope.", "The integral of the spin density's size, which is 0.10 μB per atom, changes by −0.03% when squeezed and by +0.03% when stretched, so d ln m/d ln V is 0.01.", "A slope of under 1 eV in the volume is within the method's error, so even its sign is unsure.", "The remaining notes are on the crystal's structure and ground state.", "The spins lie 9.8 Å or more apart and hardly couple, so they would be paramagnetic at all but the lowest temperatures."]}, "run_times": {"this_property": ["r²SCAN+rVV10 relaxation in a fixed cell, 9 runs (98 atoms, 30 k-points, spin-polarised): from 59 s (1 step) to 8.6 min (6 steps) on 16 vCPUs, summing to 42 min.", "r²SCAN+rVV10 single point with band energies, 3 runs (98 atoms, 30 k-points, bands at 26 k-points, spin-polarised): 93 s to 4.3 min each on 16 vCPUs, summing to 7.7 min.", "Together these used 13 vCPU-hours."]}}